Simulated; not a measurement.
{"formula": "Ca4Hg3Sb", "space_group": "I4/mmm", "property": "Mössbauer parameters", "of": {"nucleus": "121Sb"}, "method": {"name": "r²SCAN", "program": "dft", "known_error": "In our tests its isomer shifts missed 16 measured ones by 0.5 mm/s on average, and its quadrupole couplings missed 83 measured ones of various elements, three of them Sb's, by 10% in the median."}, "notes": ["The parameters are for atoms at rest. Velocities are for the γ ray of 37.13 keV. The coupling is eQVzz, for the ground level's tabulated quadrupole moment Q of −543 mb (Stone, IAEA, INDC(NDS)-0833, 2021).", "The isomer shift is against InSb, from the density at the nucleus by a straight line that is fitted to the measured shifts of 16 sites. In our tests that line put InSb itself at +0.47 mm/s, and not at zero. How well it ranks similar crystals hasn't been tested.", "Spin–orbit coupling is left out, which can move the gradients at and beside Hg and Sb. In our tests it moved some heavy elements' by next to nothing, and Bi's in Bi₂Se₃ by over half."], "structure": {"cell": {"a": 5.296, "c": 15.489}, "sites": [["Ca", "8g", 0, 0.5, 0.1298], ["Hg", "2a", 0, 0, 0], ["Hg", "4e", 0, 0, 0.2428], ["Sb", "2b", 0, 0, 0.5]], "relaxed_in": "r²SCAN", "starting_structure": "a calculated one from the Alexandria database"}, "values": {"sites": {"Sb": {"isomer_shift_mm_per_s": 0.62, "quadrupole_coupling_mm_per_s": 1.8, "Vzz_1e21_V_per_m2": -4.1, "asymmetry": 0, "Vzz_axis": "along c"}}}, "ground_state": {"method": "r²SCAN", "program": "dft", "energy_above_hull_meV_per_atom": 24, "magnetic_order": "none"}, "notes_on_the_results": {"notes": ["By Löwdin's projections, Sb's valence shell holds 1.64 s and 4.27 p electrons, of which the p orbital along the axis of Vzz holds 1.41 electrons, and the two across it 1.43 each on average. These counts move charge from anions to cations, so they compare only between sites with like neighbours, and to about 0.03 electron. In our tests an imbalance of under 0.2 electron followed the gradient poorly. In a few test crystals an s electron was worth about −19 mm/s of shift, and a p electron +1."]}, "run_times": {"this_property": ["r²SCAN single point with electric field gradients (8 atoms, 1,944 k-points): 18 s on 16 vCPUs (Intel Xeon).", "r²SCAN single point with electric field gradients (8 atoms, 864 k-points): 40 s on 4 vCPUs (Intel Xeon).", "r²SCAN single point (8 atoms, 392 k-points): 31 s on 4 vCPUs (Intel Xeon).", "Together these used 9.5 vCPU-minutes."]}}